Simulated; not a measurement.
{"formula": "Cs2PdSe8", "space_group": "I4_1/acd", "property": "relaxed structure and formation energy", "method": {"name": "r²SCAN+rVV10", "program": "dft", "known_error": "On compounds with a large volume per atom in our tests, it missed measured formation enthalpies by 0.06 eV per atom and volumes by 1.7% on average. Its competing phases and elements may have used any of our builds. Put on one zero, their energies agreed within 0.13 meV per atom in nine of ten, but about one magnetic run in fifty ended in another state."}, "notes": ["A learned potential took the relaxation's first steps, and DFT finished it. No distortion of lower symmetry was looked for, except any that an order of spins or orbitals brings, so the crystal may be unstable against one.", "The hull is built from a list of measured and predicted phases of these elements, in the same method. Most of those were relaxed by a learned potential and then loosely by DFT, which in a few left the potential's cell as it was.", "In our tests the cohesive energies of 22 transition metals missed by 0.4 eV per atom on average, and a compound carries its elements' errors in proportion.", "A label such as Se1 counts that element's sites, in the structure's order.", "The formation energy is relative to bcc Cs, fcc Pd (ferromagnetic in r²SCAN+rVV10, unlike the real metal; the moments lower that metal by about 10 meV per Pd atom) and trigonal Se.", "Our list of phases has no other structure of this formula, so none was compared.", "The gap in r²SCAN+rVV10 is typically 20 to 30% too narrow, by our tests."], "structure": {"origin_choice": 2, "cell": {"a": 15.015, "c": 12.819}, "sites": [["Cs", "16f", 0.1164, 0.3664, 0.125], ["Pd", "8a", 0, 0.25, 0.375], ["Se", "32g", 0.0295, 0.0902, 0.8856], ["Se", "32g", 0.0953, 0.0031, 0.343]], "relaxed_in": "r²SCAN+rVV10", "before_relaxation": {"source": "a calculated one from the Materials Project", "space_group": "I4_1/acd", "origin_choice": 2, "cell": {"a": 15.221, "c": 13.165}, "sites": [["Cs", "16f", 0.1156, 0.3656, 0.125], ["Pd", "8a", 0, 0.25, 0.375], ["Se", "32g", 0.0289, 0.0917, 0.8841], ["Se", "32g", 0.0928, 0.0047, 0.3404]]}}, "values": {"formation_energy_eV_per_atom": -0.578, "energy_above_hull_meV_per_atom": 0, "cohesive_energy_eV_per_atom": 3.09, "band_gap_eV": 1.37, "gap_is_direct": true, "least_direct_gap_eV": 1.37, "density_g_per_cm3": 4.62, "volume_Å3_per_atom": 32.84, "magnetic_order": "none", "dimensions_of_bonding": 3, "is_polar": false, "nearest_neighbours_Å": {"Se–Se": 2.35, "Pd–Se": 2.44, "Cs–Se": 3.61}, "neighbours": {"Cs": "10 Se at 3.61 to 4.12 Å and 2 Pd at 4.05 Å [4 more Se at 4.66 to 4.77 Å]", "Pd": "4 Se at 2.44 Å [PdSe₄ square]", "Se1": "1 Se at 2.35 Å, 1 Pd at 2.44 Å (Se–Se–Pd 113°) and 3 Cs (1 at 3.61, 1 at 3.65 and 1 at 3.83 Å)", "Se2": "2 Se at 2.35 and 2.39 Å (105° apart) and 2 Cs at 3.81 and 4.12 Å"}, "lowest_mixture_of_other_formulas": [{"formula": "Cs2Se5", "space_group": "P2_12_12_1", "share_of_atoms": 0.566, "formation_energy_eV_per_atom": -0.75, "structure_is_from": "the Materials Project"}, {"formula": "PdSe2", "space_group": "P-3m1", "share_of_atoms": 0.242, "formation_energy_eV_per_atom": -0.323, "structure_is_by_analogy": true}, {"formula": "Cs2PdSe16", "space_group": "P-4b2", "share_of_atoms": 0.192, "formation_energy_eV_per_atom": -0.348, "structure_is_by_analogy": true}], "energy_above_that_mixture_meV_per_atom": -8}, "notes_on_the_results": {"notes": ["The PdSe₂ in the mixture lies 9 meV per atom below a measured form, which is in space group Pbca (COD 1539273).", "The relaxed crystal is itself among the listed phases, one from the Materials Project, and the Materials Project or the COD lists a sample in its space group.", "No moments survive from a start with parallel spins.", "The band gap is direct, at a point near k = (1, 0, 0.07). Here k is in the reciprocal axes of the conventional cell."]}, "run_times": {"relaxation_and_ground_state": ["The learned potential PET-MAD, first guess at the structure, which DFT may not use (44 atoms): 11 s on 4 vCPUs (Intel Xeon).", "r²SCAN+rVV10 single point, 2 runs (44 atoms): 29 s (2×2×2 k-mesh, spin-polarised) and 55 s (3×3×3 k-mesh) on 16 vCPUs.", "r²SCAN+rVV10 relaxation (44 atoms, 2×2×2 k-mesh, 7 steps): 65 s on 16 vCPUs (Intel Xeon).", "r²SCAN+rVV10 single point with band energies, 3 runs (44 atoms, 2×2×2 k-mesh): from 33 s (bands at 11 k-points) to 52 s (bands at 29 k-points) on 16 vCPUs, summing to 2.0 min.", "Together these used 73 vCPU-minutes."]}}